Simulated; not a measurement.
{"formula": "LaZrTi", "space_group": "P4/nmm", "property": "relaxed structure and formation energy", "method": {"name": "r²SCAN", "program": "dft", "known_error": "On alloys and other crystals with few anions or none in our tests, it missed measured formation enthalpies by 0.05 eV per atom and volumes by 1.5% on average. Its competing phases and elements may have used any of our builds. Put on one zero, their energies agreed within 0.13 meV per atom in nine of ten, but about one magnetic run in fifty ended in another state."}, "notes": ["A learned potential took the relaxation's first steps, and DFT finished it. No distortion of lower symmetry was looked for, except any that an order of spins or orbitals brings, so the crystal may be unstable against one.", "The hull is built from a list of measured and predicted phases of these elements, in the same method. Most of those were relaxed by a learned potential and then loosely by DFT, which in a few left the potential's cell as it was.", "In our tests the cohesive energies of 22 transition metals missed by 0.4 eV per atom on average, and a compound carries its elements' errors in proportion.", "The states at the Fermi level are averaged over about 0.1 eV.", "Our list of phases has no other structure of this formula, so none was compared."], "structure": {"origin_choice": 2, "cell": {"a": 3.508, "c": 12.223}, "sites": [["La", "2c", 0.25, 0.25, 0.1142], ["Zr", "2c", 0.25, 0.25, 0.6896], ["Ti", "2c", 0.25, 0.25, 0.4525]], "relaxed_in": "r²SCAN", "before_relaxation": {"source": "a calculated one from the Alexandria database", "space_group": "P4/nmm", "origin_choice": 2, "cell": {"a": 3.522, "c": 12.038}, "sites": [["La", "2c", 0.25, 0.25, 0.1134], ["Zr", "2c", 0.25, 0.25, 0.691], ["Ti", "2c", 0.25, 0.25, 0.4512]]}}, "values": {"formation_energy_eV_per_atom": 0.115, "energy_above_hull_meV_per_atom": 115, "cohesive_energy_eV_per_atom": 4.65, "band_gap_eV": 0.0, "states_at_fermi_level_per_eV_per_atom": 1.1, "unenhanced_sommerfeld_coefficient_mJ_per_K2_per_mol_of_atoms": 2.59, "density_g_per_cm3": 6.14, "volume_Å3_per_atom": 25.07, "magnetic_order": "none", "dimensions_of_bonding": 3, "is_polar": false, "nearest_neighbours_Å": {"Ti–Ti": 2.74, "Zr–Ti": 2.9, "La–Zr": 3.45}, "neighbours": {"La": "4 Zr at 3.45 Å and 8 La (4 at 3.51 and 4 at 3.73 Å)", "Zr": "5 Ti (1 at 2.90 and 4 at 3.03 Å), 4 La at 3.45 Å and 4 Zr at 3.51 Å", "Ti": "4 Ti at 2.74 Å and 5 Zr (1 at 2.90 and 4 at 3.03 Å)"}, "lowest_mixture_of_other_formulas": [{"formula": "La", "share_of_atoms": 0.333}, {"formula": "Ti", "share_of_atoms": 0.333}, {"formula": "Zr", "share_of_atoms": 0.333}], "energy_above_that_mixture_meV_per_atom": 115}, "notes_on_the_results": {"notes": ["The formation energy is relative to double hcp La, ω-Zr (lower in r²SCAN than its usual form) and ω-Ti (lower in r²SCAN than its usual form).", "No lower state came from starting with parallel or opposed spins. The first, coarse run had moments, which died in the relaxation."]}, "run_times": {"relaxation_and_ground_state": ["The learned potential PET-MAD, first guess at the structure, which DFT may not use (6 atoms): 13 s on 4 vCPUs (Intel Xeon).", "r²SCAN single point, 15 runs: from 8 s (6 atoms, 288 k-points, light settings) to 45 s (12 atoms, 144 k-points, spin-polarised, light settings) on 4 vCPUs (AMD EPYC), summing to 5.7 min.", "r²SCAN single point, 2 runs (12 atoms, 144 k-points, spin-polarised, light settings): 22 to 30 s each on 16 vCPUs.", "r²SCAN relaxation, 2 runs (6 atoms, 256 k-points, spin-polarised, 8 steps): 22 to 29 s each on 16 vCPUs.", "r²SCAN single point with band energies (6 atoms, 288 k-points, bands at 156 k-points): 15 s on 4 vCPUs (AMD EPYC).", "Together these used 52 vCPU-minutes."]}}